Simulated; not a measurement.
{"material": "amorphous SiO₂/largely crystalline HfO₂ with an oxide layer of 50% Cs and 50% Gd", "family": "dipole layers between amorphous silica and largely crystalline hafnia", "design": {"dopant": "Gd", "codopant": "Cs", "share": 50}, "added_cations_1e14_per_cm2": {"Cs": 3.63, "Gd": 3.63}, "method": "Learned potentials made this structure. NEP89 quenched the two films, and PET-MAD relaxed them, and then, with every mass set to 25 u, melted the middle of the stack at 5000 K, held it at 3200 K for 4.5 ps, cooled it to 1400 K in 9 ps and then to 100 K, and relaxed it. r²SCAN in VASP at 420 eV (PAW, Γ point, dipole correction) then relaxed it for up to 12 steps, towards 0.12 eV/Å. Atoms tagged 0 stayed where the potentials put them, and those tagged 2 moved as one body. A threshold shift is the vacuum step of a blank, which is the same stack with a layer of HfO₂, less this stack's. The learned potential is poor for open 4f shells, so it melted Y in place of Gd, and only the DFT relaxation tells the two apart. There Gd is trivalent, with its 4f electrons held in the core, so their levels are left out of the gap. Our DFT code has no PAW file of Eu, Gd or Yb with 4f in the core, so VASP calculated these cells. The undoped ones are our DFT code's.", "check_against_measurements": "This method missed its check: for six elements, differences between mean shifts were 0.32 V off, where 0.25 was allowed and predicting no change gives 0.44. That supports a large change's direction, and not its size. The other quantities are unchecked. No measured shift was compared for Cs. Measured with Gd alone, in other stacks: about −0.35 V from a cap of unknown dose, though +0.11 V without the gate's silicon overlayer (Caraveo-Frescas et al., Applied Physics Letters, 2012).", "limits": "There is no silicon channel, gate metal or fixed charge, and the layer was put at the interface by hand. The potentials have no explicit long-range electrostatics. PET-MAD's energies favour large dipoles more than r²SCAN's do, so it probably exaggerates differences between layers. The slab's free faces can set its gap. The melt's height is fixed by an assumed volume for each oxide, which the added thickness mostly repeats.", "note": "This is one small glass. Its step scatters from glass to glass by 0.6 to 1.2 V, depending on the layer, so only the mean of many is a prediction. A state's shares are of its weight inside VASP's PAW spheres, and another division would give other shares.", "zero_of_the_shifts": "The blank only adds HfO₂ to HfO₂, which should shift nothing, yet its vacuum step lies 0.26 ± 0.05 V from that of the stack with no layer, for an unknown cause. So the zero of these shifts is unsure by about that much, and those from the blank were mostly more negative than the measured ones.", "threshold_shift_of_all_cells_V": {"mean": -1.103, "standard_error": 0.09, "cells": 126, "mean_from_the_stack_with_no_layer": -0.842}, "r2SCAN": {"vacuum_step_hafnia_less_silica_eV": -0.011, "slab_gap_eV": 3.765, "highest_filled_state_shares": {"O": 0.91, "Si": 0.0, "Hf": 0.06, "Cs": 0.0, "Gd": 0.02}, "lowest_empty_state_shares": {"O": 0.61, "Si": 0.36, "Hf": 0.01, "Cs": 0.01, "Gd": 0.01}, "threshold_shift_V": -1.913, "largest_force_left_eV_per_angstrom": 0.296, "dopants": {"Cs": {"effective_coordination_number": 6.96, "oxygen_bond_angstrom": 3.194, "share_of_its_oxygens_on_Si": 0.62, "share_of_its_oxygens_on_Hf": 0.5}, "Gd": {"effective_coordination_number": 5.21, "oxygen_bond_angstrom": 2.286, "share_of_its_oxygens_on_Si": 0.29, "share_of_its_oxygens_on_Hf": 0.65}}, "Si_O_Si_bridges": 43, "oxygens_on_one_Si": 9, "O_O_bonds": 0}, "structure_from_the_learned_potentials": {"cell_angstrom": [10.5, 10.5, 30.0], "elements": "O O O O O Si O Si O O O O Si O Si O Si O Si O O O O Si O Si Si Si O Si O O O Si O Si Si O Si Si O O Si O O Si O Si O O O O O O O Si Si O O O O Si O O O O O O Si O O Si O O O O Hf O Hf Hf Hf Hf O O O O O O O Hf O O O O O O Hf O Hf Hf O O O O O O Hf O O O O Hf O Hf O O O Hf O Hf O O O O Hf O O O O O Hf Hf Hf O O Hf Hf O O Hf O Hf Hf Hf Cs O Cs Gd Gd Gd O O O O O O Cs Cs O Gd", "tags": "1110100010101001100111111110100100011111110100100011001110100000010000101121112222212122212111212212111121221121212122222211221222121111121121121111111111111111", "positions_angstrom": [[5.073, 0.868, 10.928], [2.609, 7.42, 9.756], [5.158, 6.959, 10.33], [7.817, 4.798, 8.097], [9.605, 2.968, 12.312], [1.522, 1.25, 6.347], [5.402, 3.393, 7.84], [4.64, 0.647, 6.478], [8.087, 8.982, 14.047], [2.52, 8.545, 5.527], [3.866, 4.835, 9.832], [1.077, 5.396, 6.827], [4.859, 0.009, 9.555], [9.558, 6.74, 8.059], [8.636, 4.002, 6.941], [9.886, 0.692, 9.548], [2.014, 6.553, 12.812], [3.071, 0.876, 6.233], [10.462, 2.067, 8.7], [1.876, 8.172, 13.036], [0.892, 6.217, 11.676], [7.536, 6.988, 9.519], [3.504, 10.142, 12.648], [9.369, 2.984, 14.047], [1.058, 10.269, 11.47], [10.102, 6.964, 11.112], [1.915, 9.81, 12.833], [1.106, 8.886, 6.244], [8.519, 4.265, 14.383], [4.436, 5.568, 5.845], [0.708, 10.421, 5.784], [0.371, 3.048, 9.924], [4.964, 9.688, 5.844], [10.241, 6.297, 6.639], [1.336, 2.779, 5.741], [8.236, 8.712, 12.482], [3.68, 6.379, 10.421], [8.889, 9.973, 11.682], [4.664, 0.826, 12.603], [10.169, 9.993, 10.672], [3.415, 6.239, 12.006], [9.462, 5.59, 10.373], [2.011, 4.146, 6.373], [10.278, 8.363, 10.251], [1.316, 8.785, 7.871], [4.153, 4.334, 8.325], [1.266, 0.016, 14.088], [5.995, 3.208, 6.316], [0.04, 7.7, 5.861], [4.352, 5.691, 7.466], [0.359, 2.822, 14.685], [9.176, 7.379, 12.372], [7.597, 3.036, 6.21], [9.241, 5.176, 5.972], [3.269, 10.021, 9.596], [0.433, 3.254, 11.501], [6.42, 7.919, 10.232], [9.753, 3.099, 7.682], [6.843, 8.285, 11.765], [5.626, 4.54, 5.451], [3.855, 8.33, 7.766], [4.02, 8.399, 6.136], [4.667, 7.1, 5.4], [5.421, 1.825, 5.712], [1.115, 1.322, 7.892], [5.97, 9.302, 9.526], [2.792, 3.655, 7.727], [5.012, 0.698, 8.062], [2.661, 8.774, 8.788], [3.067, 4.83, 5.331], [5.957, 0.38, 13.524], [8.626, 5.834, 9.027], [5.626, 5.689, 21.092], [5.384, 0.344, 21.072], [2.197, 2.029, 24.667], [2.349, 5.629, 20.986], [4.227, 4.328, 20.521], [8.6, 1.583, 14.398], [7.447, 8.426, 24.24], [2.195, 5.84, 23.145], [0.446, 8.427, 24.243], [0.447, 3.176, 24.242], [7.447, 6.953, 22.852], [7.689, 4.856, 19.646], [0.446, 9.678, 22.658], [4.267, 7.642, 17.325], [0.447, 1.705, 22.852], [5.697, 7.281, 24.666], [0.447, 4.428, 22.66], [5.848, 8.615, 17.974], [9.194, 9.72, 24.614], [1.959, 5.673, 14.114], [6.968, 10.188, 18.829], [6.234, 9.605, 16.247], [9.195, 2.029, 24.666], [0.476, 6.91, 19.161], [3.947, 8.426, 24.243], [7.445, 1.703, 22.852], [5.727, 1.246, 19.342], [5.696, 5.84, 23.144], [9.993, 3.746, 20.241], [8.897, 0.215, 16.718], [4.335, 10.046, 18.838], [2.182, 3.252, 19.792], [2.196, 7.279, 24.669], [4.299, 2.136, 18.292], [5.695, 0.59, 23.142], [9.196, 7.279, 24.668], [9.16, 6.771, 21.088], [5.785, 2.948, 20.614], [3.944, 4.426, 22.661], [0.989, 4.999, 19.656], [7.446, 9.677, 22.656], [3.165, 3.738, 17.461], [3.944, 9.676, 22.659], [0.272, 1.269, 18.77], [2.194, 9.721, 24.617], [2.195, 0.591, 23.143], [0.446, 6.954, 22.853], [9.196, 0.591, 23.141], [5.696, 2.03, 24.667], [5.695, 4.472, 24.619], [7.276, 7.25, 18.3], [7.629, 2.11, 18.968], [7.446, 3.175, 24.243], [3.946, 1.704, 22.853], [2.093, 2.098, 16.695], [3.946, 6.952, 22.856], [7.444, 4.427, 22.659], [2.193, 4.471, 24.619], [7.899, 3.221, 20.64], [9.196, 5.84, 23.144], [7.267, 6.687, 20.195], [5.607, 8.064, 20.146], [2.126, 0.715, 20.98], [7.385, 0.065, 14.988], [4.136, 9.203, 20.669], [9.196, 4.469, 24.616], [2.277, 8.528, 20.127], [8.854, 0.381, 18.739], [5.697, 9.721, 24.616], [0.208, 8.118, 20.704], [0.591, 1.997, 20.592], [3.946, 3.175, 24.244], [4.76, 7.808, 14.412], [1.602, 9.635, 17.169], [6.42, 4.003, 12.184], [2.476, 0.705, 18.409], [0.46, 0.794, 15.887], [2.255, 7.712, 17.966], [1.801, 3.533, 12.12], [1.682, 5.133, 17.773], [4.095, 2.222, 13.117], [4.317, 4.882, 18.699], [3.896, 4.146, 15.747], [9.171, 1.338, 20.997], [6.77, 4.468, 16.875], [9.897, 6.531, 15.553], [9.63, 9.347, 19.762], [2.53, 3.393, 14.238]]}, "structure_after_r2SCAN": {"cell_angstrom": [10.5, 10.5, 30.0], "elements": "O O O O O Si O Si O O O O Si O Si O Si O Si O O O O Si O Si Si Si O Si O O O Si O Si Si O Si Si O O Si O O Si O Si O O O O O O O Si Si O O O O Si O O O O O O Si O O Si O O O O Hf O Hf Hf Hf Hf O O O O O O O Hf O O O O O O Hf O Hf Hf O O O O O O Hf O O O O Hf O Hf O O O Hf O Hf O O O O Hf O O O O O Hf Hf Hf O O Hf Hf O O Hf O Hf Hf Hf Cs O Cs Gd Gd Gd O O O O O O Cs Cs O Gd", "tags": "1110100010101001100111111110100100011111110100100011001110100000010000101121112222212122212111212212111121221121212122222211221222121111121121121111111111111111", "positions_angstrom": [[5.046, 0.953, 10.852], [2.618, 7.426, 9.744], [5.157, 6.953, 10.375], [7.817, 4.798, 8.097], [9.514, 3.211, 12.169], [1.522, 1.25, 6.347], [5.402, 3.393, 7.84], [4.64, 0.647, 6.478], [8.041, 9.158, 14.02], [2.52, 8.545, 5.527], [3.856, 4.86, 9.824], [1.077, 5.396, 6.827], [4.846, 0.022, 9.545], [9.558, 6.74, 8.059], [8.636, 4.002, 6.941], [9.81, 0.731, 9.484], [1.957, 6.699, 12.803], [3.071, 0.876, 6.233], [10.462, 2.067, 8.7], [1.857, 8.321, 13.019], [0.89, 6.392, 11.609], [7.517, 6.995, 9.495], [3.474, 10.249, 12.558], [9.225, 3.271, 13.884], [1.039, 10.295, 11.339], [10.052, 7.057, 11.09], [1.882, 9.947, 12.743], [1.106, 8.886, 6.244], [8.387, 4.568, 14.19], [4.436, 5.568, 5.845], [0.708, 10.421, 5.784], [0.394, 3.07, 9.88], [4.964, 9.688, 5.844], [10.241, 6.297, 6.639], [1.336, 2.779, 5.741], [8.21, 8.823, 12.473], [3.669, 6.392, 10.447], [8.857, 10.067, 11.643], [4.615, 0.944, 12.513], [10.114, 10.044, 10.61], [3.364, 6.294, 12.028], [9.45, 5.637, 10.388], [2.011, 4.146, 6.373], [10.172, 8.423, 10.172], [1.316, 8.785, 7.871], [4.153, 4.334, 8.325], [1.192, 0.268, 13.909], [5.995, 3.208, 6.316], [0.04, 7.7, 5.861], [4.352, 5.691, 7.466], [0.202, 3.103, 14.529], [9.172, 7.502, 12.37], [7.597, 3.036, 6.21], [9.241, 5.176, 5.972], [3.26, 10.034, 9.57], [0.389, 3.422, 11.428], [6.408, 7.924, 10.228], [9.753, 3.099, 7.682], [6.844, 8.338, 11.74], [5.626, 4.54, 5.451], [3.855, 8.33, 7.766], [4.02, 8.399, 6.136], [4.667, 7.1, 5.4], [5.421, 1.825, 5.712], [1.115, 1.322, 7.892], [5.938, 9.298, 9.512], [2.792, 3.655, 7.727], [5.012, 0.698, 8.062], [2.661, 8.774, 8.788], [3.067, 4.83, 5.331], [5.937, 0.535, 13.37], [8.626, 5.834, 9.027], [5.484, 6.105, 20.825], [5.24, 0.762, 20.814], [2.048, 2.475, 24.382], [2.228, 6.023, 20.71], [4.122, 4.75, 20.286], [8.43, 1.88, 14.202], [7.297, 8.873, 23.956], [2.046, 6.287, 22.86], [0.297, 8.874, 23.958], [0.297, 3.622, 23.958], [7.298, 7.4, 22.568], [7.543, 5.268, 19.409], [0.296, 10.124, 22.373], [4.177, 8.012, 17.118], [0.298, 2.151, 22.568], [5.548, 7.728, 24.382], [0.298, 4.874, 22.375], [5.714, 9.019, 17.783], [9.045, 10.167, 24.329], [1.792, 5.842, 14.107], [6.841, 10.59, 18.621], [6.052, 9.998, 16.065], [9.046, 2.475, 24.381], [0.349, 7.292, 18.965], [3.798, 8.873, 23.959], [7.296, 2.15, 22.567], [5.614, 1.662, 19.107], [5.546, 6.286, 22.86], [9.844, 4.152, 19.973], [8.747, 0.499, 16.524], [4.226, 10.441, 18.614], [2.021, 3.633, 19.488], [2.047, 7.726, 24.384], [4.214, 2.567, 18.044], [5.546, 1.037, 22.857], [9.047, 7.726, 24.383], [9.012, 7.201, 20.831], [5.663, 3.364, 20.356], [3.795, 4.872, 22.376], [0.865, 5.388, 19.41], [7.296, 10.124, 22.372], [3.081, 4.171, 17.252], [3.795, 10.123, 22.374], [0.105, 1.682, 18.482], [2.044, 10.168, 24.332], [2.046, 1.038, 22.858], [0.297, 7.401, 22.569], [9.047, 1.038, 22.856], [5.547, 2.477, 24.382], [5.546, 4.918, 24.334], [7.147, 7.66, 18.066], [7.508, 2.512, 18.732], [7.297, 3.622, 23.958], [3.797, 2.15, 22.569], [2.0, 2.546, 16.42], [3.796, 7.399, 22.572], [7.295, 4.874, 22.375], [2.044, 4.917, 24.335], [7.76, 3.638, 20.389], [9.047, 6.287, 22.859], [7.134, 7.096, 19.948], [5.492, 8.477, 19.927], [1.96, 1.152, 20.701], [7.325, 0.308, 14.863], [4.014, 9.608, 20.432], [9.046, 4.916, 24.331], [2.152, 8.94, 19.918], [8.71, 0.759, 18.537], [5.547, 10.168, 24.331], [0.09, 8.515, 20.488], [0.423, 2.407, 20.31], [3.797, 3.622, 23.959], [4.854, 7.834, 14.309], [1.496, 10.042, 16.96], [6.335, 4.032, 12.138], [2.382, 1.15, 18.19], [0.326, 1.094, 15.717], [2.146, 8.104, 17.745], [1.749, 3.752, 12.033], [1.568, 5.539, 17.535], [4.02, 2.339, 13.003], [4.201, 5.306, 18.468], [3.889, 4.492, 15.554], [9.026, 1.733, 20.723], [6.658, 4.807, 16.667], [9.81, 6.714, 15.548], [9.538, 9.757, 19.537], [2.466, 3.551, 14.178]]}, "run_times": ["melt and quench of 2 cells with the learned potential PET-MAD, 64 runs (160 atoms): 2,176 to 5,678 s each on 4 vCPUs (AMD EPYC, Intel Xeon).", "r²SCAN relaxation in VASP, 126 runs (160 atoms): 1,190 to 7,216 s each on 16 vCPUs (AMD EPYC, Intel Xeon).", "HSE06 single point in VASP, 4 runs (160 atoms): 1,273 to 1,780 s each on 16 vCPUs (AMD EPYC, Intel Xeon)."]}